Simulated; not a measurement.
{"formula": "NbNiP", "space_group": "Pnma", "property": "dilute substitutional solute", "of": {"solute": "Al"}, "method": {"name": "r²SCAN supercell, relaxed in a fixed cell and corrected for its strain", "program": "dft", "known_error": "In pure non-magnetic metals, plain r²SCAN missed 22 measured heats of solution by 0.13 eV on average and up to 0.5, 32 changes of volume by 0.6 Å³ and up to 3.8, with transition metals' the worst, and 18 bindings with a vacancy by 0.07 eV and up to 0.2, and all three heats at saturation were 0.3 to 0.7 eV too high; no compound was checked."}, "notes": ["One atom of Al took the place of one of P or Nb or Ni in a supercell of 48 atoms that repeats every 9.3 Å, and the atoms were relaxed in the fixed cell. Each of three unlike sites was calculated."], "structure": {"cell": {"a": 6.115, "b": 3.577, "c": 7.057}, "sites": [["Nb", "4c", 0.0209, 0.25, 0.1667], ["Ni", "4c", 0.1508, 0.25, 0.5684], ["P", "4c", 0.2842, 0.25, 0.8791]], "relaxed_in": "r²SCAN", "starting_structure": "a calculated one from the Materials Project"}, "values": {"replaces": "P", "heat_of_solution_from_its_element_eV": -0.25, "chemical_potential_of_the_replaced_atom_for_that_heat_from_its_element_eV": -1.51, "heat_of_solution_at_saturation_eV": 0.97, "change_of_volume_Å3_per_solute_atom": 4.0}, "ground_state": {"method": "r²SCAN", "program": "dft", "energy_above_hull_meV_per_atom": 0, "magnetic_order": "none"}, "notes_on_the_results": {"notes": ["Its heat of solution on P is −0.25 eV, counted from fcc Al (space group Fm-3m), so dissolving it gives off heat. That is for the growth of the host that favours the solute most, with a chemical potential, counted from the element at 0 K, of −1.51 eV for P, in equilibrium with solid Nb₅Ni₄P₄ from the Materials Project and solid NbNi₄P₂ from Alexandria. The heat would be 0.57 eV on Nb and 1.32 eV on Ni, in the growth that favours each. So those differences needn't be site preferences. The Al prefers the site of P to that of Nb by 1.36 eV where the host is grown poorest in P, the site of Nb to that of P by 0.11 eV where it is poorest in Nb, and the site of P to that of Nb by 0.96 eV where it is poorest in Ni. At saturation the heat on P is 0.97 eV, with chemical potentials, counted from the elements at 0 K, of −0.83 eV for Al and −1.11 eV for P, in equilibrium with solid Nb₅Ni₄P₄ from the Materials Project and solid NiAl from the Materials Project. The higher the heat at saturation, the less dissolves.", "With the Al on P, relaxing moves the nearest atoms: 4 Ni by 0.09 Å outwards on average; 5 Nb by 0.04 Å outwards on average. The Al ends 0.08 Å off the site, and as nearest neighbours has 4 Ni at 2.33 to 2.44 Å and 5 Nb at 2.64 to 2.68 Å. By the cell's stress and the host's bulk modulus, each atom of Al would swell the crystal by 4.0 Å³, or 31% of a mean atom's volume. For the fixed cell's strain, 0.01 eV has been taken off its energy there. This state has no moments, and no run started with one on the solute.", "On Nb the Al would change the volume by −1.2 Å³, and has 5 P at 2.58 to 2.64 Å, 6 Ni at 2.65 to 2.83 Å and 2 Nb at 2.98 Å. On Ni it would change the volume by +4.2 Å³, and has 4 P at 2.38 to 2.47 Å, 2 Ni at 2.62 Å and 5 Nb at 2.76 to 2.83 Å.", "No site between the atoms was calculated. Each cell was relaxed again after the Al had been pushed 0.3 Å off its place, so that no symmetry could hold it. That gained no more than 0.02 eV. A lower form may still have been missed. Zero-point motion and the entropy of vibrations are left out."]}, "run_times": {"this_property": ["Choice of a supercell: 2 s on 16 vCPUs (AMD EPYC).", "r²SCAN single point, 9 runs: from 8 s (12 atoms, 864 k-points) to 2.6 min (48 atoms, 6×6×6 k-mesh) on 16 vCPUs (AMD EPYC), summing to 10 min.", "r²SCAN relaxation in a fixed cell, 9 runs (48 atoms, 3×3×3 k-mesh): from 27 s (4 steps) to 53 s (5 steps) on 16 vCPUs (AMD EPYC), summing to 5.9 min.", "Together these used 4.3 vCPU-hours.", "Its runs, timed or not, include those on the perfect crystal, but not any shared ones behind its elements' energies and its competing phases."]}}